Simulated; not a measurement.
{"material": "amorphous Ti₀.₇Hf₀.₃O₂ on 4H-SiC", "family": "amorphous insulators on GaN and silicon carbide", "design": {"channel": "4H-SiC", "host": "Ti", "guest": "Hf", "share": 0.3, "nitrogen": 0}, "what": "one periodic stack of amorphous Ti₀.₇Hf₀.₃O₂ and 4H-SiC(0001), with two interfaces", "formula": "Hf10Ti23C120H24O78Si120", "method": "Quenched from the melt with the learned potential PET-MAD, and partly relaxed in r²SCAN with the channel's inner planes held. The barriers use this stack's line-up, HSE06 edges for the channel, and dielectric-dependent PBE0 edges for the vibrating glass. The channel is two mirrored halves, whose backs are capped with hydrogen and face each other across a gap.", "check_against_measurements": {"summary": "Barriers for holes were compared with 18 photoemission values from three groups, mostly of simple oxides on GaN. A change of insulator within one group's values was 0.63 eV off, against 1.03 eV for predicting no change, but among the metal oxides alone it was hardly better than predicting no change. Barriers for electrons failed the same check (1.6 eV off, no better than no change), and oxynitrides, the interface's own dipole and the other properties are unchecked.", "properties": {"barrier for holes": {"bar": "missed, with an error in a change of 0.63 eV, where 0.5 was allowed and predicting no change gives 1.03", "least_change_taken_as_resolved": "0.65 eV"}}, "failed": {"barrier for electrons": "an error in a change of 1.63 eV, against a bar of 0.50 and 1.60 for predicting no change"}}, "known_limit": "Against 12 measured cases on GaN and SiC, ten of this method's conduction edges were within about 0.8 eV, as often high as low. MgO's was about 3 eV too low, and that of an oxide of Al and Ti 1.5 eV too high. So a change in the barrier for electrons between insulators was no better than predicting none.", "caveats": ["By our own rule, a cell is partly crystallised if its cations' strongest Bragg peak is over half a perfect crystal's. Glassy ones have 0.15 to 0.4 of it, and some lie between.", "The hybrid's gaps of these glasses can miss those of real films by about 2 eV either way. Silica's is 9.9 eV against a measured 8.9 (Afanas'ev and Stesmans, 2000), and MgO's barriers on GaN are 2.3 eV for holes and 0.1 for electrons, against a measured 1.2 and 2.8 (Supardan and colleagues, 2019)."], "quench_ps": 13.8, "partly_crystallised": false, "strongest_bragg_peak_of_the_cations": 0.245, "barriers_ev": {"electrons": -0.046, "holes": 1.824}, "r2scan_gap_at_one_k_point_ev": 1.305, "largest_force_left_ev_angstrom": 0.071, "structure_from_learned_potential": {"lattice_angstrom": [[9.228, 5.328, 0.0], [-9.228, 5.328, 0.0], [0.0, 0.0, 45.784]], "sites_fractional": [["Si", 0.0063, 0.503, 0.6013], ["Si", 0.1676, 0.8384, 0.5992], ["Si", 0.0019, 0.0022, 0.5976], ["Si", 0.1617, 0.331, 0.5995], ["Si", 0.3334, 0.6687, 0.5981], ["Si", 0.3324, 0.1677, 0.5972], ["Si", 0.4976, 0.503, 0.5993], ["Si", 0.6676, 0.8367, 0.597], ["Si", 0.5006, 0.9995, 0.5968], ["Si", 0.6615, 0.331, 0.5989], ["Si", 0.8322, 0.6659, 0.5985], ["Si", 0.8332, 0.1689, 0.5973], ["C", 0.167, 0.6707, 0.5857], ["C", 0.3338, 0.0014, 0.5844], ["C", 0.1668, 0.1685, 0.5842], ["C", 0.3297, 0.499, 0.5854], ["C", 0.4996, 0.833, 0.5836], ["C", 0.4987, 0.3365, 0.5849], ["C", 0.6663, 0.6673, 0.5848], ["C", 0.8353, 0.0027, 0.5845], ["C", 0.6663, 0.1679, 0.5841], ["C", 0.8341, 0.4982, 0.5868], ["C", 0.9991, 0.8333, 0.5849], ["C", 0.9995, 0.3357, 0.5849], ["Si", 0.1664, 0.6672, 0.5441], ["Si", 0.3331, 0.9998, 0.5434], ["Si", 0.1667, 0.1674, 0.5434], ["Si", 0.3324, 0.4994, 0.544], ["Si", 0.4996, 0.8329, 0.543], ["Si", 0.4998, 0.3342, 0.5437], ["Si", 0.6664, 0.6664, 0.5436], ["Si", 0.8339, 0.0006, 0.5433], ["Si", 0.6668, 0.1673, 0.5433], ["Si", 0.8338, 0.4993, 0.5445], ["Si", 0.9998, 0.8331, 0.5436], ["Si", 0.0001, 0.3343, 0.5438], ["C", 0.1667, 0.5, 0.5299], ["C", 0.3333, 0.8333, 0.5299], ["C", 0.1667, 1.0, 0.5299], ["C", 0.3333, 0.3333, 0.5299], ["C", 0.5, 0.6667, 0.5299], ["C", 0.5, 0.1667, 0.5299], ["C", 0.6667, 0.5, 0.5299], ["C", 0.8333, 0.8333, 0.5299], ["C", 0.6667, 1.0, 0.5299], ["C", 0.8333, 0.3333, 0.5299], ["C", 0.0, 0.6667, 0.5299], ["C", 0.0, 0.1667, 0.5299], ["Si", 0.1667, 0.5, 0.4886], ["Si", 0.3333, 0.8333, 0.4886], ["Si", 0.1667, 1.0, 0.4886], ["Si", 0.3333, 0.3333, 0.4886], ["Si", 0.5, 0.6667, 0.4886], ["Si", 0.5, 0.1667, 0.4886], ["Si", 0.6667, 0.5, 0.4886], ["Si", 0.8333, 0.8333, 0.4886], ["Si", 0.6667, 1.0, 0.4886], ["Si", 0.8333, 0.3333, 0.4886], ["Si", 0.0, 0.6667, 0.4886], ["Si", 0.0, 0.1667, 0.4886], ["C", 0.1667, 0.6667, 0.4748], ["C", 0.3333, 0.0, 0.4748], ["C", 0.1667, 0.1667, 0.4748], ["C", 0.3333, 0.5, 0.4748], ["C", 0.5, 0.8333, 0.4748], ["C", 0.5, 0.3333, 0.4748], ["C", 0.6667, 0.6667, 0.4748], ["C", 0.8333, 0.0, 0.4748], ["C", 0.6667, 0.1667, 0.4748], ["C", 0.8333, 0.5, 0.4748], ["C", 0.0, 0.8333, 0.4748], ["C", 0.0, 0.3333, 0.4748], ["Si", 0.1667, 0.6667, 0.4336], ["Si", 0.3333, 0.0, 0.4336], ["Si", 0.1667, 0.1667, 0.4336], ["Si", 0.3333, 0.5, 0.4336], ["Si", 0.5, 0.8333, 0.4336], ["Si", 0.5, 0.3333, 0.4336], ["Si", 0.6667, 0.6667, 0.4336], ["Si", 0.8333, 0.0, 0.4336], ["Si", 0.6667, 0.1667, 0.4336], ["Si", 0.8333, 0.5, 0.4336], ["Si", 0.0, 0.8333, 0.4336], ["Si", 0.0, 0.3333, 0.4336], ["C", 1.0, 0.5, 0.4199], ["C", 0.1667, 0.8333, 0.4199], ["C", 0.0, 0.0, 0.4199], ["C", 0.1667, 0.3333, 0.4199], ["C", 0.3333, 0.6667, 0.4199], ["C", 0.3333, 0.1667, 0.4199], ["C", 0.5, 0.5, 0.4199], ["C", 0.6667, 0.8333, 0.4199], ["C", 0.5, 1.0, 0.4199], ["C", 0.6667, 0.3333, 0.4199], ["C", 0.8333, 0.6667, 0.4199], ["C", 0.8333, 0.1667, 0.4199], ["Si", 1.0, 0.5, 0.3786], ["Si", 0.1667, 0.8333, 0.3786], ["Si", 0.0, 0.0, 0.3786], ["Si", 0.1667, 0.3333, 0.3786], ["Si", 0.3333, 0.6667, 0.3786], ["Si", 0.3333, 0.1667, 0.3786], ["Si", 0.5, 0.5, 0.3786], ["Si", 0.6667, 0.8333, 0.3786], ["Si", 0.5, 1.0, 0.3786], ["Si", 0.6667, 0.3333, 0.3786], ["Si", 0.8333, 0.6667, 0.3786], ["Si", 0.8333, 0.1667, 0.3786], ["C", 0.1667, 0.6667, 0.3648], ["C", 0.3333, 0.0, 0.3648], ["C", 0.1667, 0.1667, 0.3648], ["C", 0.3333, 0.5, 0.3648], ["C", 0.5, 0.8333, 0.3648], ["C", 0.5, 0.3333, 0.3648], ["C", 0.6667, 0.6667, 0.3648], ["C", 0.8333, 0.0, 0.3648], ["C", 0.6667, 0.1667, 0.3648], ["C", 0.8333, 0.5, 0.3648], ["C", 0.0, 0.8333, 0.3648], ["C", 0.0, 0.3333, 0.3648], ["H", 0.1667, 0.6667, 0.3414], ["H", 0.3333, 0.0, 0.3414], ["H", 0.1667, 0.1667, 0.3414], ["H", 0.3333, 0.5, 0.3414], ["H", 0.5, 0.8333, 0.3414], ["H", 0.5, 0.3333, 0.3414], ["H", 0.6667, 0.6667, 0.3414], ["H", 0.8333, 0.0, 0.3414], ["H", 0.6667, 0.1667, 0.3414], ["H", 0.8333, 0.5, 0.3414], ["H", 0.0, 0.8333, 0.3414], ["H", 0.0, 0.3333, 0.3414], ["Si", 0.0029, 0.5047, 0.0011], ["Si", 0.165, 0.8383, 0.9995], ["Si", 0.0019, 0.0049, 0.9991], ["Si", 0.1673, 0.3377, 0.0002], ["Si", 0.3314, 0.6723, 0.999], ["Si", 0.3317, 0.1701, 0.0002], ["Si", 0.5, 0.5017, 0.0003], ["Si", 0.6648, 0.836, 0.9992], ["Si", 0.4969, 0.0015, 0.9993], ["Si", 0.6679, 0.3356, 0.0005], ["Si", 0.8311, 0.6703, 0.0007], ["Si", 0.8337, 0.1734, 0.9992], ["C", 0.1665, 0.672, 0.0139], ["C", 0.3321, 0.0036, 0.0138], ["C", 0.1664, 0.1706, 0.0141], ["C", 0.3347, 0.5052, 0.0131], ["C", 0.4993, 0.8364, 0.0134], ["C", 0.5007, 0.3353, 0.0136], ["C", 0.6644, 0.6691, 0.0139], ["C", 0.8335, 0.0042, 0.0122], ["C", 0.6649, 0.1679, 0.0132], ["C", 0.8335, 0.503, 0.014], ["C", 0.9981, 0.8363, 0.0134], ["C", 0.0008, 0.3363, 0.0141], ["Si", 0.1669, 0.6679, 0.0549], ["Si", 0.3331, 0.0005, 0.0548], ["Si", 0.1664, 0.1671, 0.055], ["Si", 0.3338, 0.5013, 0.0547], ["Si", 0.4998, 0.8338, 0.0546], ["Si", 0.5001, 0.3334, 0.055], ["Si", 0.6659, 0.6671, 0.055], ["Si", 0.8334, 0.0009, 0.0543], ["Si", 0.6661, 0.1666, 0.0547], ["Si", 0.8334, 0.5005, 0.0551], ["Si", 0.9999, 0.8339, 0.0548], ["Si", 0.0002, 0.3335, 0.0551], ["C", 0.1667, 0.5, 0.0686], ["C", 0.3333, 0.8333, 0.0686], ["C", 0.1667, 1.0, 0.0686], ["C", 0.3333, 0.3333, 0.0686], ["C", 0.5, 0.6667, 0.0686], ["C", 0.5, 0.1667, 0.0686], ["C", 0.6667, 0.5, 0.0686], ["C", 0.8333, 0.8333, 0.0686], ["C", 0.6667, 1.0, 0.0686], ["C", 0.8333, 0.3333, 0.0686], ["C", 0.0, 0.6667, 0.0686], ["C", 0.0, 0.1667, 0.0686], ["Si", 0.1667, 0.5, 0.11], ["Si", 0.3333, 0.8333, 0.11], ["Si", 0.1667, 1.0, 0.11], ["Si", 0.3333, 0.3333, 0.11], ["Si", 0.5, 0.6667, 0.11], ["Si", 0.5, 0.1667, 0.11], ["Si", 0.6667, 0.5, 0.11], ["Si", 0.8333, 0.8333, 0.11], ["Si", 0.6667, 1.0, 0.11], ["Si", 0.8333, 0.3333, 0.11], ["Si", 0.0, 0.6667, 0.11], ["Si", 0.0, 0.1667, 0.11], ["C", 0.1667, 0.6667, 0.1238], ["C", 0.3333, 0.0, 0.1238], ["C", 0.1667, 0.1667, 0.1238], ["C", 0.3333, 0.5, 0.1238], ["C", 0.5, 0.8333, 0.1238], ["C", 0.5, 0.3333, 0.1238], ["C", 0.6667, 0.6667, 0.1238], ["C", 0.8333, 0.0, 0.1238], ["C", 0.6667, 0.1667, 0.1238], ["C", 0.8333, 0.5, 0.1238], ["C", 0.0, 0.8333, 0.1238], ["C", 0.0, 0.3333, 0.1238], ["Si", 0.1667, 0.6667, 0.165], ["Si", 0.3333, 0.0, 0.165], ["Si", 0.1667, 0.1667, 0.165], ["Si", 0.3333, 0.5, 0.165], ["Si", 0.5, 0.8333, 0.165], ["Si", 0.5, 0.3333, 0.165], ["Si", 0.6667, 0.6667, 0.165], ["Si", 0.8333, 0.0, 0.165], ["Si", 0.6667, 0.1667, 0.165], ["Si", 0.8333, 0.5, 0.165], ["Si", 0.0, 0.8333, 0.165], ["Si", 0.0, 0.3333, 0.165], ["C", 1.0, 0.5, 0.1786], ["C", 0.1667, 0.8333, 0.1786], ["C", 0.0, 0.0, 0.1786], ["C", 0.1667, 0.3333, 0.1786], ["C", 0.3333, 0.6667, 0.1786], ["C", 0.3333, 0.1667, 0.1786], ["C", 0.5, 0.5, 0.1786], ["C", 0.6667, 0.8333, 0.1786], ["C", 0.5, 1.0, 0.1786], ["C", 0.6667, 0.3333, 0.1786], ["C", 0.8333, 0.6667, 0.1786], ["C", 0.8333, 0.1667, 0.1786], ["Si", 1.0, 0.5, 0.22], ["Si", 0.1667, 0.8333, 0.22], ["Si", 0.0, 0.0, 0.22], ["Si", 0.1667, 0.3333, 0.22], ["Si", 0.3333, 0.6667, 0.22], ["Si", 0.3333, 0.1667, 0.22], ["Si", 0.5, 0.5, 0.22], ["Si", 0.6667, 0.8333, 0.22], ["Si", 0.5, 1.0, 0.22], ["Si", 0.6667, 0.3333, 0.22], ["Si", 0.8333, 0.6667, 0.22], ["Si", 0.8333, 0.1667, 0.22], ["C", 0.1667, 0.6667, 0.2337], ["C", 0.3333, 0.0, 0.2337], ["C", 0.1667, 0.1667, 0.2337], ["C", 0.3333, 0.5, 0.2337], ["C", 0.5, 0.8333, 0.2337], ["C", 0.5, 0.3333, 0.2337], ["C", 0.6667, 0.6667, 0.2337], ["C", 0.8333, 0.0, 0.2337], ["C", 0.6667, 0.1667, 0.2337], ["C", 0.8333, 0.5, 0.2337], ["C", 0.0, 0.8333, 0.2337], ["C", 0.0, 0.3333, 0.2337], ["H", 0.1667, 0.6667, 0.2571], ["H", 0.3333, 0.0, 0.2571], ["H", 0.1667, 0.1667, 0.2571], ["H", 0.3333, 0.5, 0.2571], ["H", 0.5, 0.8333, 0.2571], ["H", 0.5, 0.3333, 0.2571], ["H", 0.6667, 0.6667, 0.2571], ["H", 0.8333, 0.0, 0.2571], ["H", 0.6667, 0.1667, 0.2571], ["H", 0.8333, 0.5, 0.2571], ["H", 0.0, 0.8333, 0.2571], ["H", 0.0, 0.3333, 0.2571], ["O", 0.9907, 0.8521, 0.6812], ["Ti", 0.7203, 0.4466, 0.7836], ["O", 0.8284, 0.1675, 0.6335], ["Ti", 0.2035, 0.6135, 0.6687], ["O", 0.6663, 0.659, 0.6864], ["Ti", 0.9981, 0.2847, 0.6639], ["O", 0.8946, 0.4601, 0.7923], ["O", 0.3747, 0.386, 0.8609], ["O", 0.643, 0.6776, 0.7437], ["O", 0.9789, 0.741, 0.7433], ["O", 0.1469, 0.7104, 0.694], ["O", 0.1677, 0.2097, 0.8176], ["Ti", 0.5822, 0.5252, 0.7212], ["O", 0.2063, 0.7343, 0.82], ["O", 0.326, 0.1594, 0.6331], ["O", 0.84, 0.514, 0.9222], ["Ti", 0.2412, 0.6636, 0.8533], ["Ti", 0.841, 0.6759, 0.6733], ["O", 0.0386, 0.1821, 0.8732], ["O", 0.1805, 0.4133, 0.7716], ["O", 0.3221, 0.6857, 0.9639], ["O", 0.6833, 0.1279, 0.7359], ["O", 0.0216, 0.013, 0.9637], ["O", 0.2764, 0.1325, 0.686], ["O", 0.6054, 0.0131, 0.7972], ["O", 0.3915, 0.4056, 0.7261], ["O", 0.6753, 0.6048, 0.8523], ["O", 0.8504, 0.9646, 0.7359], ["Hf", 0.8002, 0.5695, 0.8819], ["O", 0.2699, 0.9741, 0.9151], ["O", 0.6656, 0.9473, 0.6849], ["O", 0.7357, 0.616, 0.7941], ["O", 0.8512, 0.5364, 0.6949], ["O", 0.949, 0.3446, 0.9087], ["Hf", 0.5225, 0.0887, 0.7689], ["O", 0.8292, 0.6616, 0.6343], ["O", 0.3625, 0.517, 0.9136], ["O", 0.1809, 0.3501, 0.9645], ["O", 0.6625, 0.8328, 0.9638], ["O", 0.9339, 0.2045, 0.7827], ["Hf", 0.8325, 0.7706, 0.828], ["O", 0.3164, 0.9467, 0.7703], ["O", 0.6634, 0.8441, 0.6324], ["O", 0.2231, 0.046, 0.858], ["O", 0.2001, 0.751, 0.8842], ["O", 0.0346, 0.5089, 0.6366], ["Ti", 0.0055, 0.4161, 0.7683], ["O", 0.7861, 0.8826, 0.7954], ["Ti", 0.8053, 0.0673, 0.7124], ["Ti", 0.3193, 0.2092, 0.7244], ["Ti", 0.8746, 0.3629, 0.9416], ["O", 0.4841, 0.9931, 0.9636], ["O", 0.1151, 0.4697, 0.8522], ["Ti", 0.1259, 0.2328, 0.781], ["O", 0.3235, 0.1783, 0.9644], ["O", 0.6996, 0.773, 0.8994], ["O", 0.6057, 0.4921, 0.9068], ["Hf", 0.7893, 0.06, 0.8132], ["O", 0.0053, 0.5004, 0.9654], ["O", 0.1367, 0.3139, 0.6348], ["O", 0.9755, 0.146, 0.6896], ["O", 0.419, 0.6842, 0.856], ["Hf", 0.1424, 0.7807, 0.7838], ["O", 0.474, 0.1892, 0.7337], ["O", 0.4875, 0.8484, 0.9122], ["O", 0.835, 0.2006, 0.964], ["O", 0.1055, 0.4403, 0.6864], ["O", 0.5679, 0.3796, 0.6894], ["Ti", 0.1448, 0.8946, 0.8818], ["O", 0.8095, 0.663, 0.965], ["Ti", 0.4794, 0.2403, 0.6619], ["O", 0.02, 0.0093, 0.6333], ["O", 0.3742, 0.6584, 0.6865], ["Ti", 0.0165, 0.6157, 0.7225], ["Hf", 0.8373, 0.8038, 0.7608], ["O", 0.0226, 0.9431, 0.9051], ["Ti", 0.8997, 0.9987, 0.8862], ["O", 0.9133, 0.4005, 0.7336], ["Hf", 0.3354, 0.844, 0.9377], ["Ti", 0.6558, 0.8747, 0.9251], ["Ti", 0.1382, 0.9863, 0.6583], ["Hf", 0.5284, 0.6898, 0.6596], ["O", 0.2355, 0.2148, 0.9157], ["O", 0.6884, 0.4519, 0.7431], ["O", 0.9574, 0.7575, 0.862], ["Ti", 0.1712, 0.0476, 0.9381], ["O", 0.63, 0.3093, 0.6342], ["O", 0.5753, 0.2687, 0.7916], ["O", 0.4962, 0.5179, 0.635], ["O", 0.1243, 0.6173, 0.7566], ["O", 0.513, 0.9993, 0.6322], ["O", 0.8027, 0.0468, 0.9107], ["Hf", 0.6953, 0.3026, 0.7121], ["Ti", 0.685, 0.5067, 0.9437], ["O", 0.1706, 0.8607, 0.6352], ["O", 0.3438, 0.6746, 0.6339], ["Ti", 0.2146, 0.2185, 0.8567], ["O", 0.8385, 0.4351, 0.8627], ["O", 0.1795, 0.1455, 0.7521], ["Ti", 0.6583, 0.0765, 0.6595], ["O", 0.6816, 0.349, 0.9638], ["O", 0.8201, 0.1925, 0.8452], ["O", 0.5409, 0.1322, 0.6813], ["O", 0.9982, 0.8354, 0.7974], ["Hf", 0.4999, 0.5829, 0.8789], ["O", 0.8246, 0.937, 0.8481], ["Ti", 0.9422, 0.3397, 0.868], ["O", 0.8047, 0.2395, 0.6834], ["O", 0.5032, 0.4849, 0.9638], ["O", 0.1725, 0.8541, 0.9639], ["Ti", 0.3218, 0.3768, 0.9387]]}, "structure_after_r2scan": {"lattice_angstrom": [[9.228, 5.328, 0.0], [-9.228, 5.328, 0.0], [0.0, 0.0, 45.784]], "sites_fractional": [["Si", 0.0057, 0.5029, 0.6003], ["Si", 0.1665, 0.8354, 0.5987], ["Si", 0.0012, 0.9991, 0.5986], ["Si", 0.1622, 0.3302, 0.6001], ["Si", 0.3339, 0.6677, 0.5986], ["Si", 0.3331, 0.1669, 0.5978], ["Si", 0.4983, 0.5012, 0.5986], ["Si", 0.6647, 0.8359, 0.5974], ["Si", 0.4998, 0.0003, 0.5965], ["Si", 0.6631, 0.3298, 0.5987], ["Si", 0.831, 0.6636, 0.5979], ["Si", 0.8334, 0.166, 0.5974], ["C", 0.1682, 0.6696, 0.5853], ["C", 0.3328, 0.0003, 0.5843], ["C", 0.1662, 0.1668, 0.5852], ["C", 0.3295, 0.4979, 0.5855], ["C", 0.4985, 0.8331, 0.5839], ["C", 0.4995, 0.3348, 0.5849], ["C", 0.6661, 0.6682, 0.585], ["C", 0.8346, 0.9997, 0.5849], ["C", 0.6675, 0.1668, 0.5841], ["C", 0.8337, 0.4972, 0.5862], ["C", 0.9984, 0.8317, 0.585], ["C", 0.9993, 0.3338, 0.5853], ["Si", 0.1669, 0.6673, 0.5439], ["Si", 0.3329, 0.9996, 0.5433], ["Si", 0.1666, 0.1671, 0.5438], ["Si", 0.332, 0.499, 0.544], ["Si", 0.4992, 0.8329, 0.5431], ["Si", 0.4998, 0.3337, 0.5436], ["Si", 0.6665, 0.6671, 0.5436], ["Si", 0.8338, 0.9997, 0.5435], ["Si", 0.6672, 0.1671, 0.5432], ["Si", 0.8336, 0.4989, 0.5442], ["Si", 0.9997, 0.833, 0.5436], ["Si", 1.0, 0.3337, 0.5439], ["C", 0.1667, 0.5, 0.5299], ["C", 0.3333, 0.8333, 0.5299], ["C", 0.1667, 1.0, 0.5299], ["C", 0.3333, 0.3333, 0.5299], ["C", 0.5, 0.6667, 0.5299], ["C", 0.5, 0.1667, 0.5299], ["C", 0.6667, 0.5, 0.5299], ["C", 0.8333, 0.8333, 0.5299], ["C", 0.6667, 1.0, 0.5299], ["C", 0.8333, 0.3333, 0.5299], ["C", 0.0, 0.6667, 0.5299], ["C", 0.0, 0.1667, 0.5299], ["Si", 0.1667, 0.5, 0.4886], ["Si", 0.3333, 0.8333, 0.4886], ["Si", 0.1667, 1.0, 0.4886], ["Si", 0.3333, 0.3333, 0.4886], ["Si", 0.5, 0.6667, 0.4886], ["Si", 0.5, 0.1667, 0.4886], ["Si", 0.6667, 0.5, 0.4886], ["Si", 0.8333, 0.8333, 0.4886], ["Si", 0.6667, 1.0, 0.4886], ["Si", 0.8333, 0.3333, 0.4886], ["Si", 0.0, 0.6667, 0.4886], ["Si", 0.0, 0.1667, 0.4886], ["C", 0.1667, 0.6667, 0.4748], ["C", 0.3333, 0.0, 0.4748], ["C", 0.1667, 0.1667, 0.4748], ["C", 0.3333, 0.5, 0.4748], ["C", 0.5, 0.8333, 0.4748], ["C", 0.5, 0.3333, 0.4748], ["C", 0.6667, 0.6667, 0.4748], ["C", 0.8333, 0.0, 0.4748], ["C", 0.6667, 0.1667, 0.4748], ["C", 0.8333, 0.5, 0.4748], ["C", 0.0, 0.8333, 0.4748], ["C", 0.0, 0.3333, 0.4748], ["Si", 0.1667, 0.6667, 0.4336], ["Si", 0.3333, 0.0, 0.4336], ["Si", 0.1667, 0.1667, 0.4336], ["Si", 0.3333, 0.5, 0.4336], ["Si", 0.5, 0.8333, 0.4336], ["Si", 0.5, 0.3333, 0.4336], ["Si", 0.6667, 0.6667, 0.4336], ["Si", 0.8333, 0.0, 0.4336], ["Si", 0.6667, 0.1667, 0.4336], ["Si", 0.8333, 0.5, 0.4336], ["Si", 0.0, 0.8333, 0.4336], ["Si", 0.0, 0.3333, 0.4336], ["C", 1.0, 0.5, 0.4199], ["C", 0.1667, 0.8333, 0.4199], ["C", 0.0, 0.0, 0.4199], ["C", 0.1667, 0.3333, 0.4199], ["C", 0.3333, 0.6667, 0.4199], ["C", 0.3333, 0.1667, 0.4199], ["C", 0.5, 0.5, 0.4199], ["C", 0.6667, 0.8333, 0.4199], ["C", 0.5, 1.0, 0.4199], ["C", 0.6667, 0.3333, 0.4199], ["C", 0.8333, 0.6667, 0.4199], ["C", 0.8333, 0.1667, 0.4199], ["Si", 1.0, 0.5, 0.3786], ["Si", 0.1667, 0.8333, 0.3786], ["Si", 0.0, 0.0, 0.3786], ["Si", 0.1667, 0.3333, 0.3786], ["Si", 0.3333, 0.6667, 0.3786], ["Si", 0.3333, 0.1667, 0.3786], ["Si", 0.5, 0.5, 0.3786], ["Si", 0.6667, 0.8333, 0.3786], ["Si", 0.5, 1.0, 0.3786], ["Si", 0.6667, 0.3333, 0.3786], ["Si", 0.8333, 0.6667, 0.3786], ["Si", 0.8333, 0.1667, 0.3786], ["C", 0.1667, 0.6667, 0.3648], ["C", 0.3333, 0.0, 0.3648], ["C", 0.1667, 0.1667, 0.3648], ["C", 0.3333, 0.5, 0.3648], ["C", 0.5, 0.8333, 0.3648], ["C", 0.5, 0.3333, 0.3648], ["C", 0.6667, 0.6667, 0.3648], ["C", 0.8333, 0.0, 0.3648], ["C", 0.6667, 0.1667, 0.3648], ["C", 0.8333, 0.5, 0.3648], ["C", 0.0, 0.8333, 0.3648], ["C", 0.0, 0.3333, 0.3648], ["H", 0.1667, 0.6667, 0.3414], ["H", 0.3333, 0.0, 0.3414], ["H", 0.1667, 0.1667, 0.3414], ["H", 0.3333, 0.5, 0.3414], ["H", 0.5, 0.8333, 0.3414], ["H", 0.5, 0.3333, 0.3414], ["H", 0.6667, 0.6667, 0.3414], ["H", 0.8333, 0.0, 0.3414], ["H", 0.6667, 0.1667, 0.3414], ["H", 0.8333, 0.5, 0.3414], ["H", 0.0, 0.8333, 0.3414], ["H", 0.0, 0.3333, 0.3414], ["Si", 0.0031, 0.4997, 0.0009], ["Si", 0.1663, 0.8346, 0.0003], ["Si", 0.0015, 0.9995, 0.9994], ["Si", 0.1676, 0.3325, 0.0003], ["Si", 0.3324, 0.6675, 0.9999], ["Si", 0.3317, 0.1645, 0.0003], ["Si", 0.5006, 0.4966, 0.9997], ["Si", 0.6648, 0.8317, 0.9994], ["Si", 0.4992, 0.9994, 0.0005], ["Si", 0.6687, 0.332, 0.0008], ["Si", 0.8308, 0.6651, 0.0003], ["Si", 0.8338, 0.1686, 0.9997], ["C", 0.1665, 0.6677, 0.0139], ["C", 0.3331, 0.0001, 0.0142], ["C", 0.1663, 0.1659, 0.014], ["C", 0.3352, 0.5006, 0.0129], ["C", 0.5001, 0.8331, 0.0138], ["C", 0.5007, 0.3311, 0.0135], ["C", 0.6646, 0.6651, 0.0135], ["C", 0.8337, 0.0001, 0.0122], ["C", 0.6664, 0.1657, 0.0137], ["C", 0.8346, 0.4998, 0.0138], ["C", 0.9981, 0.8316, 0.0134], ["C", 0.0015, 0.3325, 0.0141], ["Si", 0.1665, 0.667, 0.055], ["Si", 0.3332, 0.0, 0.0551], ["Si", 0.1663, 0.1663, 0.0549], ["Si", 0.3341, 0.5004, 0.0546], ["Si", 0.5, 0.8331, 0.0548], ["Si", 0.5, 0.3326, 0.0549], ["Si", 0.6658, 0.6662, 0.0548], ["Si", 0.8335, 0.0002, 0.0543], ["Si", 0.6664, 0.1664, 0.055], ["Si", 0.8337, 0.5001, 0.055], ["Si", 0.9995, 0.8328, 0.0548], ["Si", 0.0004, 0.3328, 0.055], ["C", 0.1667, 0.5, 0.0686], ["C", 0.3333, 0.8333, 0.0686], ["C", 0.1667, 1.0, 0.0686], ["C", 0.3333, 0.3333, 0.0686], ["C", 0.5, 0.6667, 0.0686], ["C", 0.5, 0.1667, 0.0686], ["C", 0.6667, 0.5, 0.0686], ["C", 0.8333, 0.8333, 0.0686], ["C", 0.6667, 1.0, 0.0686], ["C", 0.8333, 0.3333, 0.0686], ["C", 0.0, 0.6667, 0.0686], ["C", 0.0, 0.1667, 0.0686], ["Si", 0.1667, 0.5, 0.11], ["Si", 0.3333, 0.8333, 0.11], ["Si", 0.1667, 1.0, 0.11], ["Si", 0.3333, 0.3333, 0.11], ["Si", 0.5, 0.6667, 0.11], ["Si", 0.5, 0.1667, 0.11], ["Si", 0.6667, 0.5, 0.11], ["Si", 0.8333, 0.8333, 0.11], ["Si", 0.6667, 1.0, 0.11], ["Si", 0.8333, 0.3333, 0.11], ["Si", 0.0, 0.6667, 0.11], ["Si", 0.0, 0.1667, 0.11], ["C", 0.1667, 0.6667, 0.1238], ["C", 0.3333, 0.0, 0.1238], ["C", 0.1667, 0.1667, 0.1238], ["C", 0.3333, 0.5, 0.1238], ["C", 0.5, 0.8333, 0.1238], ["C", 0.5, 0.3333, 0.1238], ["C", 0.6667, 0.6667, 0.1238], ["C", 0.8333, 0.0, 0.1238], ["C", 0.6667, 0.1667, 0.1238], ["C", 0.8333, 0.5, 0.1238], ["C", 0.0, 0.8333, 0.1238], ["C", 0.0, 0.3333, 0.1238], ["Si", 0.1667, 0.6667, 0.165], ["Si", 0.3333, 0.0, 0.165], ["Si", 0.1667, 0.1667, 0.165], ["Si", 0.3333, 0.5, 0.165], ["Si", 0.5, 0.8333, 0.165], ["Si", 0.5, 0.3333, 0.165], ["Si", 0.6667, 0.6667, 0.165], ["Si", 0.8333, 0.0, 0.165], ["Si", 0.6667, 0.1667, 0.165], ["Si", 0.8333, 0.5, 0.165], ["Si", 0.0, 0.8333, 0.165], ["Si", 0.0, 0.3333, 0.165], ["C", 1.0, 0.5, 0.1786], ["C", 0.1667, 0.8333, 0.1786], ["C", 0.0, 0.0, 0.1786], ["C", 0.1667, 0.3333, 0.1786], ["C", 0.3333, 0.6667, 0.1786], ["C", 0.3333, 0.1667, 0.1786], ["C", 0.5, 0.5, 0.1786], ["C", 0.6667, 0.8333, 0.1786], ["C", 0.5, 1.0, 0.1786], ["C", 0.6667, 0.3333, 0.1786], ["C", 0.8333, 0.6667, 0.1786], ["C", 0.8333, 0.1667, 0.1786], ["Si", 1.0, 0.5, 0.22], ["Si", 0.1667, 0.8333, 0.22], ["Si", 0.0, 0.0, 0.22], ["Si", 0.1667, 0.3333, 0.22], ["Si", 0.3333, 0.6667, 0.22], ["Si", 0.3333, 0.1667, 0.22], ["Si", 0.5, 0.5, 0.22], ["Si", 0.6667, 0.8333, 0.22], ["Si", 0.5, 1.0, 0.22], ["Si", 0.6667, 0.3333, 0.22], ["Si", 0.8333, 0.6667, 0.22], ["Si", 0.8333, 0.1667, 0.22], ["C", 0.1667, 0.6667, 0.2337], ["C", 0.3333, 0.0, 0.2337], ["C", 0.1667, 0.1667, 0.2337], ["C", 0.3333, 0.5, 0.2337], ["C", 0.5, 0.8333, 0.2337], ["C", 0.5, 0.3333, 0.2337], ["C", 0.6667, 0.6667, 0.2337], ["C", 0.8333, 0.0, 0.2337], ["C", 0.6667, 0.1667, 0.2337], ["C", 0.8333, 0.5, 0.2337], ["C", 0.0, 0.8333, 0.2337], ["C", 0.0, 0.3333, 0.2337], ["H", 0.1667, 0.6667, 0.2571], ["H", 0.3333, 0.0, 0.2571], ["H", 0.1667, 0.1667, 0.2571], ["H", 0.3333, 0.5, 0.2571], ["H", 0.5, 0.8333, 0.2571], ["H", 0.5, 0.3333, 0.2571], ["H", 0.6667, 0.6667, 0.2571], ["H", 0.8333, 0.0, 0.2571], ["H", 0.6667, 0.1667, 0.2571], ["H", 0.8333, 0.5, 0.2571], ["H", 0.0, 0.8333, 0.2571], ["H", 0.0, 0.3333, 0.2571], ["O", 0.9728, 0.8059, 0.6819], ["Ti", 0.7258, 0.3903, 0.7819], ["O", 0.828, 0.1523, 0.6338], ["Ti", 0.1898, 0.5668, 0.665], ["O", 0.6546, 0.6024, 0.6853], ["Ti", 0.9924, 0.2336, 0.6656], ["O", 0.9098, 0.4198, 0.7897], ["O", 0.3722, 0.3347, 0.86], ["O", 0.6451, 0.6154, 0.7432], ["O", 0.9739, 0.6696, 0.7413], ["O", 0.1461, 0.6691, 0.6909], ["O", 0.1593, 0.1566, 0.8152], ["Ti", 0.5788, 0.4651, 0.7196], ["O", 0.2019, 0.6566, 0.8142], ["O", 0.3336, 0.1575, 0.6337], ["O", 0.8446, 0.5014, 0.9217], ["Ti", 0.2387, 0.6126, 0.8501], ["Ti", 0.8313, 0.627, 0.6721], ["O", 0.0431, 0.1434, 0.8725], ["O", 0.1792, 0.3506, 0.7683], ["O", 0.3247, 0.678, 0.9646], ["O", 0.6792, 0.0597, 0.7364], ["O", 0.0194, 0.9985, 0.9638], ["O", 0.2676, 0.0678, 0.6861], ["O", 0.6035, 0.9478, 0.7984], ["O", 0.3911, 0.3444, 0.7269], ["O", 0.6698, 0.5625, 0.8515], ["O", 0.8511, 0.904, 0.7351], ["Hf", 0.789, 0.5171, 0.8805], ["O", 0.2621, 0.9351, 0.9138], ["O", 0.6563, 0.8832, 0.6862], ["O", 0.7344, 0.5552, 0.7936], ["O", 0.841, 0.4832, 0.693], ["O", 0.9362, 0.3098, 0.9086], ["Hf", 0.5219, 0.0218, 0.7694], ["O", 0.8233, 0.6519, 0.6336], ["O", 0.3568, 0.4756, 0.9129], ["O", 0.1803, 0.3362, 0.9645], ["O", 0.66, 0.8256, 0.964], ["O", 0.93, 0.148, 0.7806], ["Hf", 0.8329, 0.7175, 0.8269], ["O", 0.3151, 0.8809, 0.7697], ["O", 0.6503, 0.8474, 0.6334], ["O", 0.2149, 0.0003, 0.8567], ["O", 0.1996, 0.7157, 0.8773], ["O", 0.0353, 0.5158, 0.6354], ["Ti", 0.0062, 0.3599, 0.7655], ["O", 0.798, 0.8329, 0.7939], ["Ti", 0.801, 0.0055, 0.7127], ["Ti", 0.3221, 0.1485, 0.7235], ["Ti", 0.8756, 0.3501, 0.9418], ["O", 0.4917, 0.9953, 0.9648], ["O", 0.1108, 0.4196, 0.8535], ["Ti", 0.1193, 0.1707, 0.778], ["O", 0.3212, 0.1649, 0.9642], ["O", 0.6715, 0.7103, 0.9025], ["O", 0.5961, 0.4376, 0.9056], ["Hf", 0.7927, 0.006, 0.8128], ["O", 0.0066, 0.4904, 0.9651], ["O", 0.14, 0.3167, 0.636], ["O", 0.9842, 0.0988, 0.6907], ["O", 0.4163, 0.6367, 0.855], ["Hf", 0.1357, 0.7097, 0.7794], ["O", 0.4725, 0.1236, 0.7344], ["O", 0.4895, 0.8352, 0.9126], ["O", 0.8333, 0.1906, 0.9643], ["O", 0.0643, 0.399, 0.6864], ["O", 0.5538, 0.3069, 0.6894], ["Ti", 0.1417, 0.8504, 0.8812], ["O", 0.8079, 0.6507, 0.9646], ["Ti", 0.4861, 0.1814, 0.6581], ["O", 0.0128, 0.0013, 0.6346], ["O", 0.3522, 0.5829, 0.6844], ["Ti", 0.0136, 0.5487, 0.7176], ["Hf", 0.8403, 0.7415, 0.7598], ["O", 0.0144, 0.8988, 0.9057], ["Ti", 0.9065, 0.9621, 0.8847], ["O", 0.8982, 0.3345, 0.7328], ["Hf", 0.3508, 0.8419, 0.9401], ["Ti", 0.65, 0.8388, 0.9243], ["Ti", 0.1158, 0.9512, 0.6601], ["Hf", 0.527, 0.6672, 0.6619], ["O", 0.2223, 0.1762, 0.9167], ["O", 0.6819, 0.3896, 0.7421], ["O", 0.9487, 0.7089, 0.8624], ["Ti", 0.161, 0.012, 0.9387], ["O", 0.6384, 0.3064, 0.6344], ["O", 0.5903, 0.209, 0.7907], ["O", 0.5012, 0.5159, 0.6339], ["O", 0.1279, 0.5528, 0.7507], ["O", 0.5098, 0.012, 0.6324], ["O", 0.8029, 0.0032, 0.9086], ["Hf", 0.6828, 0.2339, 0.7124], ["Ti", 0.6837, 0.494, 0.9428], ["O", 0.1651, 0.8509, 0.6348], ["O", 0.3455, 0.6716, 0.6345], ["Ti", 0.2111, 0.1725, 0.8541], ["O", 0.8282, 0.3838, 0.8609], ["O", 0.1796, 0.0815, 0.7505], ["Ti", 0.6585, 0.02, 0.658], ["O", 0.6841, 0.3424, 0.9639], ["O", 0.8242, 0.1413, 0.8444], ["O", 0.5456, 0.0723, 0.6818], ["O", 0.9971, 0.7675, 0.7958], ["Hf", 0.4923, 0.5335, 0.8787], ["O", 0.8269, 0.8864, 0.8473], ["Ti", 0.9345, 0.2934, 0.8681], ["O", 0.799, 0.1674, 0.6849], ["O", 0.5043, 0.4728, 0.9632], ["O", 0.1778, 0.8515, 0.9645], ["Ti", 0.314, 0.3398, 0.9396]]}, "definitions": "The barrier for holes is the channel's valence edge less the insulator's, and that for electrons is the insulator's conduction edge less the channel's. By our own rule, the glass's valence edge passes over one filled level for every 20 anions, which in oxides usually puts it 0.2 to 0.7 eV under the highest, and with nitrogen can put it further. Its conduction edge passes over up to as many empty levels that are spread over fewer than ten atoms.", "run_times": ["r²SCAN and HSE06 on the channel's crystal (8 atoms): 8 s on 16 vCPUs (Intel Xeon).", "melt, quench and vibrations of the glass with PET-MAD, 6 runs (102 atoms): 1,561 to 2,541 s each on 4 vCPUs (AMD EPYC).", "r²SCAN relaxation of the glass in the DFT code, 6 runs (102 atoms): 176 to 588 s each on 16 vCPUs (AMD EPYC).", "levels of the glass in the DFT code, once with HSE06 and twice with dielectric-dependent PBE0, 6 runs (102 atoms): 340 to 670 s each on 16 vCPUs (AMD EPYC).", "melt and quench of the insulator on the channel with PET-MAD, 10 runs (279 atoms): 821 to 2,908 s each on 16 vCPUs (AMD EPYC, Intel Xeon).", "r²SCAN relaxation of the stack in the DFT code, 10 runs (375 atoms): 236 to 998 s each on 16 vCPUs (AMD EPYC, Intel Xeon)."]}